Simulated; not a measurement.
{"formula": "MoO3", "space_group": "Pc", "property": "band gap", "method": {"name": "HSE06, without phonons or spin–orbit coupling, but for the values that name the coupling", "program": "dft", "known_error": "In our tests on 25 oxides of early transition metals to which it gave 2 to 4 eV, HSE06 missed the measured gap, mostly an edge of absorption, by 0.4 eV on average, and was usually too wide."}, "notes": ["HSE06's band edges were sought on its k-mesh, at points where the ground state's bands lie at or near their edges, and where its own levels pointed to a narrower gap. So a place that symmetry doesn't fix is usually taken from those bands, and is only rough.", "Coordinates of k are in the reciprocal axes of the conventional cell."], "caution": "The crystal's structure or ground state is in some doubt; see the notes after the results.", "values": {"band_gap_eV": 3.53, "gap_type": "indirect", "valence_top_at": "Γ", "conduction_bottom_at": "near k = (0, 0, 0.33)", "least_direct_gap_eV": 3.61, "least_direct_gap_at": "near k = (0, 0, 0.33)", "band_gap_with_spin_orbit_eV": 3.48}, "measured": ["Measured on MoO3 (Pnma): band gap 2.8 eV (powder, diffuse reflectance).", "Measured on MoO3 (Pnma): optical gap 3.05 eV (approximate).", "Measured on MoO3 (α, orthorhombic, Pnma): optical gap 3.1 eV (powder, 298 K, approximate, UV-Vis diffuse reflectance).", "Measured on MoO3 (orthorhombic alpha-MoO3, Pnma): smallest direct gap 3.2 eV (nanostructure, diffuse reflectance spectroscopy)."], "structure": {"cell": {"a": 5.341, "b": 5.375, "c": 9.215, "beta": 124.83}, "sites": [["Mo", "2a", 0, 0.2418, 0], ["Mo", "2a", 0.4997, 0.2448, 0.4857], ["O", "2a", 0.2611, 0.4668, 0.4858], ["O", "2a", 0.3242, 0.0316, 0.9849], ["O", "2a", 0.3841, 0.2579, 0.264], ["O", "2a", 0.7641, 0.2426, 0.7688], ["O", "2a", 0.8202, 0.4669, 0.0487], ["O", "2a", 0.8862, 0.0355, 0.5488]], "relaxed_in": "r²SCAN", "starting_structure": "a calculated one from the Materials Project"}, "ground_state": {"method": "r²SCAN", "program": "dft", "energy_above_hull_meV_per_atom": 15, "band_gap_eV": 2.6, "magnetic_order": "none"}, "notes_on_the_results": {"notes": ["At their nearest, the two edges' k-points lie 0.28 Å⁻¹ apart.", "The gap with spin–orbit coupling is HSE06's, less the 0.05 eV that the coupling takes from the gap in r²SCAN on this structure.", "The remaining notes are on the crystal's structure and ground state.", "The crystal's relaxation began in space group P1 with 16 atoms in the primitive cell, and ended within 0.03 Å of the higher symmetry of space group Pc.", "The crystal lies 15 meV per atom above another structure of this formula, one from the Materials Project in space group P2_1/c."]}, "run_times": {"this_property": ["HSE06 single point with band energies (16 atoms, 48 k-points, bands at 9 k-points): 40 s on 16 vCPUs (AMD EPYC).", "r²SCAN+SOC single point with band energies (16 atoms, 48 k-points, with a search for the band edges over many further k-points): 35 s on 16 vCPUs (AMD EPYC).", "Together these used 20 vCPU-minutes.", "Of these, the runs added for a study of the band edges with spin–orbit coupling (methods run: r²SCAN+SOC) used 9.3 vCPU-minutes.", "A calculation may also rest on runs that weren't added for it."]}}